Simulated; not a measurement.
{"defect": "interstitial B", "place": "2.4 Å from the electrode's outer plane at interface 1", "stack": "amorphous HfO₂ between TiN(001) electrodes with 5.2 more O per nm²", "series": ["Interstitial B, in a stack of amorphous HfO₂ between TiN(001) electrodes with 5.2 more O per nm², by its depth", "Interstitials at interface 1, in a stack of amorphous HfO₂ between TiN(001) electrodes with 5.2 more O per nm², by the element", "Interstitial B at the interface, for amorphous HfO₂ between electrodes, by the electrode"], "model": "The clean cell has 301 atoms and an area of 116 Å², with sides of 10.8 and 10.8 Å. It repeats the electrode and the oxide with no vacuum, so it's a shorted capacitor with two interfaces, whose outer planes of metal are 20.0 Å apart. The electrode is 5 atomic planes of rock-salt TiN(001). It has r²SCAN's lattice. The oxide has 6 O atoms beyond its formula for each interface. So thin a glass lies partly in layers along the electrodes. In r²SCAN this glass's bands lie about 0.3 eV higher in its middle than near its faces, which a charged defect feels, and which the given edges average out. The learned potential PET-MAD melted the oxide and cooled it over 19 ps to its bulk's density, with springs that kept the electrode whole and the layers from mixing. r²SCAN took the lowest of 3 such stacks, tried 14 local disturbances on it (none of the last round lowered it by over 0.06 eV), and relaxed its atoms and period. It is one model, and a real interface has many structures. A barrier comes from a straight line through the oxide's inner potentials, extended towards the metal, though in a glass they can bend. ", "method": "Plane-wave PAW DFT, with waves that fade out about a cutoff of 510 eV and end at 561, a shifted 2×2×1 k-mesh and 0.2 eV of Gaussian smearing, extrapolated to none. The meta-GGA r²SCAN relaxed all the atoms. The screened hybrid HSE06, the meta-GGA LAK and the GGA PBEsol are single points on its structures. Each functional's last run had a search for lower electronic states, and a free spin unless a note says otherwise. A hybrid gives the oxide the widest gap of these, and is the least suited to the metal. The learned potential PET-MAD tried it in 14 voids of this region, and relaxed 45 more starts around the best. r²SCAN relaxed 5 of the resulting forms. Before r²SCAN's lowest form was chosen, another learned potential relaxed 64 distortions of the best so far, and r²SCAN relaxed 3 of the new forms that it gave. The lattice is the clean stack's. Every formation energy includes r²SCAN's step to a 4×4×1 mesh, which is +0.19 eV. The oxide's band edges are its bulk's in the same functional, lined up by the potential at its inner atoms. A glass's lie in the tails of its bands. The cell is neutral, so any charge on the defect comes from the electrodes, whose Fermi level sets it. Every value is for this cell's 8.6 × 10¹³ defects per cm², with no correction to a lone defect. Inside the oxide that density favours smaller charges, lowers a positive defect's levels and raises a negative one's. No value has vibrations or temperature.", "known_errors": "Against 10 measured barriers for electrons, in stacks with stoichiometric interfaces, HSE06 was 1.34 eV off on average (42% of their size), mostly too low. That failed our check, as it did no better between like cases than predicting no change. Against 8 measured barriers for electrons, in stacks with oxidised interfaces, HSE06 was 0.80 eV off on average (25% of their size), mostly too low. That failed our check, as it did no better between like cases than predicting no change. A defect's shift of the barrier had the measured sign in 9 of 9 cases in HSE06, as a median over sites, though 7 of those medians were under 0.1 eV. No formation energy or size of a shift was checked. Where this model's barriers differ from a real gate's, a defect inside the oxide can take another charge there, and its energy differs by about its charge times that. In r²SCAN, doubling the cell's area (at one k-point) lowered the formation energies of charged defects inside the oxide by 0.07 to 0.21 eV in HfO₂ (four cases, averaging 3.5% of their mean size) and by 0.4 to 0.5 eV in SiO₂ (three, 23%). It moved two in amorphous Al₂O₃ by −0.1 and +0.7 eV, the second of which had rebuilt the small cell's glass, and two at an interface by up to 0.06 eV. A harder search, from other random starts, agreed within 0.02 eV in 22 of 23 sampled cases, and lowered one O vacancy in a glass by 1.4 eV (23%). Both used only PET-MAD. Further starts from another learned potential lowered 5 of 50 cases by over 0.1 eV, by a median of 0.4 eV (19%) and up to 4.8, and the method says whether this case had those. No search annealed, so a lower form can still be missed, above all in a glass.", "notes": ["In r²SCAN the bonding also changed over 5 Å from the defect (Hf191–O213), which is particular to this model, and the bands' shifts include that dipole.", "The barrier's shift is this form's, and not the defect's in general. In r²SCAN another form, in which no atom has left its site, is 0.04 eV higher, and at this cell's density shifts it by −0.44 eV instead of −0.04."], "conventions": "A formation energy exchanges atoms with α-rhombohedral B. A solid element has its r²SCAN structure and no spin. Edges and peaks count from the Fermi level, and the near atoms' places from the defect, with z rising through the oxide from interface 1 to 2. The barrier runs from the Fermi level to the oxide's conduction edge. The bands' shift fades towards a far electrode because the two are shorted. The barrier's shift follows that of the bands back to the nearer interface, and a positive one raises the electrode's effective work function. A peak is one in the density of Kohn–Sham states on the oxide's atoms near the defect, between −5 and +2.8 eV, and isn't a charge transition level. An orbital of both spins that lay wholly on those atoms would count as two states.", "formation_energy_eV": {"HSE06": -1.6, "LAK": -0.91, "r²SCAN": -1.56, "PBEsol": -2.04}, "shift_of_that_barrier_eV": {"HSE06": -0.08, "LAK": -0.04, "r²SCAN": -0.04, "PBEsol": -0.03}, "agreement_of_the_functionals": {"formation_energy": "the same sign in all, with a spread of 1.13 eV, or 74% of its mean size", "shift_of_the_barrier": "the same sign in all, with a spread of 0.05 eV"}, "relaxed_structure": {"r²SCAN": {"bonds_angstrom": {"B302": {"O287": 1.36, "O216": 1.38, "O192": 1.42}}, "new_bonds_between_host_atoms_angstrom": {"N120–Hf201": 2.27, "O142–Hf280": 2.23, "Hf176–O268": 2.51, "Hf191–O213": 2.56, "Hf201–O291": 2.22}, "broken_bonds_angstrom": {"O135–Hf201": 3.75, "O142–Hf201": 3.64, "Hf164–O192": 3.15, "Hf191–O268": 3.35, "Hf199–O287": 2.98, "Hf201–O216": 2.84, "O252–Hf262": 2.83}, "largest_move_of_a_host_atom_angstrom": {"within 5 Å": 1.58, "beyond": 0.52}, "near_atoms_angstrom": {"B302": [0.0, 0.0, 0.0], "O287": [-1.21, 0.4, -0.46], "O216": [0.67, 0.5, 1.09], "O192": [0.7, -1.09, -0.59], "O212": [-1.52, -1.23, 1.93], "N121": [0.46, 0.91, -2.6], "Hf201": [-0.86, -0.24], "Ti129": [-1.63, 0.44, -2.42], "O132": [2.67, 1.18, -0.47], "Ti128": [0.78, -1.22, -2.64], "Hf134": [0.03, -0.21, 3.02], "O188": [-0.25, 3.08, -0.43], "Hf164": [-1.75, -2.66, 0.62], "N127": [-1.22, -1.63, -2.62], "O145": [-1.1, 1.81, 2.59], "Hf176": [2.49, 1.76, 1.51], "O142": [1.06, -1.89, 2.8]}}}, "other_minima_without_the_electronic_search": {"r²SCAN": [{"eV_higher": 0.04, "bonded_to": "three O"}, {"eV_higher": 0.29, "bonded_to": "three O"}, {"eV_higher": 0.79, "bonded_to": "two O and one N"}, {"eV_higher": 1.17, "bonded_to": "two O and one N"}, {"eV_higher": 1.24, "bonded_to": "two O and one N"}]}, "electrons": {"HSE06": {"those_edges_as_the_layer_of_defects_shifts_them_eV": {"valence": -3.04, "conduction": 2.52}, "peaks_that_it_adds_in_that_gap": "none found", "bader_electrons_gained_by_the_electrode": 1.21, "bader_charges": {"B302": 2.41, "O287": -1.51, "O216": -1.55, "O192": -1.52}, "their_changes_from_the_clean_stack": {"O287": -0.39, "O216": -0.2, "O192": -0.21}, "spin_on_the_near_atoms_muB": 0.0, "shift_of_the_oxide's_bands_eV_by_distance_from_that_interface": {"5 Å": -0.21, "8 Å": -0.05, "10 Å": -0.03, "13 Å": -0.01, "16 Å": -0.02}}, "LAK": {"those_edges_as_the_layer_of_defects_shifts_them_eV": {"valence": -2.35, "conduction": 2.23}, "peaks_that_it_adds_in_that_gap": "none found", "bader_electrons_gained_by_the_electrode": 1.21, "bader_charges": {"B302": 2.45, "O287": -1.52, "O216": -1.56, "O192": -1.53}, "their_changes_from_the_clean_stack": {"O287": -0.4, "O216": -0.21, "O192": -0.23}, "spin_on_the_near_atoms_muB": 0.0, "shift_of_the_oxide's_bands_eV_by_distance_from_that_interface": {"5 Å": -0.2, "8 Å": -0.02, "10 Å": -0.01, "13 Å": 0.01, "16 Å": -0.01}}, "r²SCAN": {"those_edges_as_the_layer_of_defects_shifts_them_eV": {"valence": -2.27, "conduction": 2.17}, "peaks_that_it_adds_in_that_gap": "none found", "bader_electrons_gained_by_the_electrode": 1.18, "bader_charges": {"B302": 2.42, "O287": -1.5, "O216": -1.54, "O192": -1.51}, "their_changes_from_the_clean_stack": {"O287": -0.4, "O216": -0.22, "O192": -0.23}, "spin_on_the_near_atoms_muB": 0.0, "shift_of_the_oxide's_bands_eV_by_distance_from_that_interface": {"5 Å": -0.19, "8 Å": -0.02, "10 Å": -0.01, "13 Å": 0.01, "16 Å": -0.01}}, "PBEsol": {"those_edges_as_the_layer_of_defects_shifts_them_eV": {"valence": -1.99, "conduction": 1.9}, "peaks_that_it_adds_in_that_gap": "none found", "bader_electrons_gained_by_the_electrode": 1.09, "bader_charges": {"B302": 2.34, "O287": -1.45, "O216": -1.49, "O192": -1.46}, "their_changes_from_the_clean_stack": {"O287": -0.4, "O216": -0.22, "O192": -0.23}, "spin_on_the_near_atoms_muB": 0.0, "shift_of_the_oxide's_bands_eV_by_distance_from_that_interface": {"5 Å": -0.15, "8 Å": -0.01, "10 Å": 0.0, "13 Å": 0.02, "16 Å": 0.0}}}, "run_times": ["survey of an interstitial's places with the learned potential PET-MAD (302 atoms): 170 s on 16 vCPUs (Intel Xeon).", "search of the defect's forms with the learned potential PET-MAD (302 atoms): 554 s on 16 vCPUs (Intel Xeon).", "relaxation with r²SCAN, 9 runs (301 to 302 atoms): 154 to 1,515 s each on 16 vCPUs (AMD EPYC, Intel Xeon).", "single point with r²SCAN, 3 runs (301 to 302 atoms): 286 to 1,887 s each on 32 vCPUs (AMD EPYC, Intel Xeon).", "relaxations with a learned potential, and not DFT (302 atoms): 12 s on one shared H100.", "single point with r²SCAN (302 atoms): 21 s on one H100.", "relaxation with r²SCAN (301 atoms): 28 s on one H100.", "single point with HSE06 (301 atoms): 254 s on one H200.", "single point with HSE06 (302 atoms): 302 s on one H100.", "single point with LAK (301 atoms): 704 s on 32 vCPUs (AMD EPYC).", "single point with LAK (302 atoms): 59 s on one H100.", "single point with PBEsol (301 atoms): 631 s on 32 vCPUs (AMD EPYC).", "single point with PBEsol (302 atoms): 40 s on one H100."]}